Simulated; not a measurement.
{"formula": "Y2CoIr4Si3", "space_group": "P-4m2", "property": "electric field gradients and quadrupole couplings", "method": {"name": "r²SCAN", "program": "dft", "known_error": "These runs use the DFT code's usual PAW data, as the ground state did."}, "notes": ["The gradients are for atoms at rest. Vzz is the tensor's principal value of largest size. A coupling is the size of eQVzz/h, for the isotope's tabulated quadrupole moment Q (Stone, IAEA, INDC(NDS)-0833, 2021). A site's number counts its element's sites in the structure's order.", "Spin–orbit coupling is left out, which can move the gradients at and beside Ir. In our tests it moved some heavy elements' by next to nothing, and Bi's in Bi₂Se₃ by over half.", "The gradients are those of the magnetic state, whose order, uneven filling of the orbitals or slight distortion can give a site a gradient or an asymmetry that the structure's symmetry forbids. Where it makes a site's atoms differ, the largest is given. An NQR line leaves out the hyperfine field of that order, which would split it.", "The remaining notes are on the crystal's structure and ground state.", "r²SCAN puts the magnetic metals Cr, Fe and Co too low in energy beside many of their compounds, so one that has been made can seem unstable, most of all where that element is among its competing phases.", "r²SCAN can give a metal moments that are too large, or that the real one lacks, and can choose the wrong order."], "caution": "Some of these results are doubtful; see the notes after them.", "structure": {"cell": {"a": 4.088, "c": 9.892}, "sites": [["Y", "2g", 0, 0.5, 0.2478], ["Co", "1a", 0, 0, 0], ["Ir", "1c", 0.5, 0.5, 0.5], ["Ir", "1d", 0, 0, 0.5], ["Ir", "2g", 0, 0.5, 0.8681], ["Si", "1b", 0.5, 0.5, 0], ["Si", "2g", 0, 0.5, 0.6299]], "relaxed_in": "r²SCAN", "starting_structure": "a calculated one from the Alexandria database"}, "values": {"sites": {"Y": {"Vzz_1e21_V_per_m2": 2.76, "asymmetry": 0.36}, "Co": {"Vzz_1e21_V_per_m2": -2.48, "asymmetry": 0.0, "isotope": "59Co", "quadrupole_coupling_size_MHz": 25.2, "highest_NQR_line_MHz": 5.39}, "Ir1": {"Vzz_1e21_V_per_m2": 13.0, "asymmetry": 0.0, "Vzz_axis": "along c", "isotope": "191Ir", "quadrupole_coupling_size_MHz": 257, "highest_NQR_line_MHz": 129}, "Ir2": {"Vzz_1e21_V_per_m2": 14.6, "asymmetry": 0.0, "Vzz_axis": "along c", "isotope": "191Ir", "quadrupole_coupling_size_MHz": 288, "highest_NQR_line_MHz": 144}, "Ir3": {"Vzz_1e21_V_per_m2": 15.3, "asymmetry": 0.05, "Vzz_axis": "at right angles to c", "isotope": "191Ir", "quadrupole_coupling_size_MHz": 301, "highest_NQR_line_MHz": 151}, "Si1": {"Vzz_1e21_V_per_m2": -0.47, "asymmetry": 0.0}, "Si2": {"Vzz_1e21_V_per_m2": -2.38, "asymmetry": 0.09}}}, "ground_state": {"method": "r²SCAN", "program": "dft", "energy_above_hull_meV_per_atom": 26, "magnetic_order": "ferromagnetic", "kind_of_order_is_decided_in_this_method": false}, "notes_on_the_results": {"notes": ["By Löwdin's projections in the DFT code, Ir1's d orbitals hold 8.11 electrons, and dxy + dx²−y² − (dxz + dyz)/2 − dz² is −0.19, with z along the axis of Vzz; Ir2's d orbitals hold 8.12 electrons, and dxy + dx²−y² − (dxz + dyz)/2 − dz² is −0.19, with z along the axis of Vzz; Ir3's d orbitals hold 8.17 electrons, and dxy + dx²−y² − (dxz + dyz)/2 − dz² is −0.04, with z along the axis of Vzz. These counts move charge from anions to cations, so they compare only between sites with like neighbours, and to about 0.03 electron. A positive imbalance makes Vzz more positive, but uneven p orbitals, which aren't counted, often outweigh it.", "The gradient at Ir1, Ir2 and Ir3 is less sure than the known error says.", "At Y, Co, Si1 and Si2, a coarser mesh of k-points may change the gradient by up to a quarter, or by 0.04 × 10²¹ V/m² where it is small.", "The remaining notes are on the crystal's structure and ground state.", "The magnetic order is undecided, since the lowest states are too close to rank with confidence."]}, "run_times": {"this_property": ["r²SCAN single point with electric field gradients (10 atoms, 2,352 k-points, spin-polarised): 84 s on 16 vCPUs (Intel Xeon).", "r²SCAN single point with electric field gradients on a coarser k-mesh as a check (10 atoms, 1,152 k-points, spin-polarised): 2.7 min on 4 vCPUs (Intel Xeon).", "r²SCAN single point (10 atoms, 576 k-points, spin-polarised): 35 s on 16 vCPUs (AMD EPYC).", "Together these used 43 vCPU-minutes."]}}